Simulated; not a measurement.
{"formula": "Pb0.5In0.5Te", "space_group": "Fm-3m", "property": "random alloy", "of": {"alloy": "Pb1-xInxTe", "x": 0.5}, "method": {"name": "r²SCAN+rVV10 on a special quasirandom cell of 60 atoms, at 0 K and without the entropy of mixing", "program": "The DFT code, and icet 4.0 for the arrangement", "known_error": "We have no test on such alloys, and in our tests on eight alloys of two metals, the mixing energy missed the measured or fitted one by 17 meV per atom on average, and by 48 in Cu–Au."}, "notes": ["Pb and In differ by an odd number of valence electrons. The cell has no spin and no defect to compensate that, where a real alloy may trap or compensate its carriers.", "Neither end member was found to have moments, and the cell was calculated without spin.", "The distances are means over each shared site's 6 nearest atoms.", "The formation energy is relative to fcc Pb, fcc In and trigonal Te."], "structure": {"cell": {"a": 6.345}, "sites": [[{"Pb": 0.5, "In": 0.5}, "4a", 0, 0, 0], ["Te", "4b", 0.5, 0.5, 0.5]], "relaxed_in": "r²SCAN+rVV10", "starting_structure": "one between the relaxed PbTe and InTe, both begun in the structure of PbTe, which is a measured one from the Crystallography Open Database"}, "values": {"mixing_energy_meV_per_atom": 29.0, "interaction_parameter_eV_per_shared_site": 0.232, "formation_energy_eV_per_atom": -0.411, "density_g_per_cm3": 7.51, "volume_Å3_per_atom": 31.92, "volume_above_vegards_law_percent": 0.2, "mean_nearest_neighbour_distances_Å": {"Pb–Te": 3.21, "In–Te": 3.13}}, "ground_state": {"method": "r²SCAN+rVV10", "program": "dft", "energy_above_hull_meV_per_atom": 53}, "notes_on_the_results": {"notes": ["The cell has no gap in r²SCAN+rVV10, so HSE06 wasn't run.", "Among measured and predicted phases the hull is of InTe (R3m) and PbTe (Fm-3m), and lies 24 meV per atom below the end members in this structure, from which the mixing energy is taken.", "The mixing energy takes the end members on their usual meshes, and would be 30.1 meV per atom with them on the cell's own k-points. In our tests on small cells of metals, the k-points left errors of up to 4 meV per atom in the mixing energy.", "The structure is the supercell's average, in PbTe's symmetry, and the atoms lie up to 0.17 Å from its sites. A learned potential took the relaxation's first steps, and DFT finished it."]}, "run_times": {"this_property": ["r²SCAN+rVV10 single point, 3 runs (2 atoms): from 5 s (5×5×5 k-mesh, spin-polarised) to 10 s (8×8×8 k-mesh) on 4 vCPUs (Intel Xeon), summing to 20 s.", "r²SCAN+rVV10 single point (2 atoms, 1,800 k-points): 16 s on 16 vCPUs (AMD EPYC).", "r²SCAN+rVV10 relaxation (2 atoms, 5×5×5 k-mesh, 5 steps): 11 s on 4 vCPUs (Intel Xeon).", "r²SCAN+rVV10 single point with band energies, 2 runs (2 atoms, 5×5×5 k-mesh): 6 s (bands at 13 k-points) and 7 s (bands at 47 k-points) on 4 vCPUs (Intel Xeon).", "r²SCAN+rVV10+SOC single point with band energies, 2 runs (2 atoms, 5×5×5 k-mesh): 5 s (with a search for the band edges over many further k-points) and 10 s (bands at 9 k-points) on 4 vCPUs (Intel Xeon).", "The learned potential PET-MAD, first guess at the structure, which DFT may not use (2 atoms): 11 s on 4 vCPUs (AMD EPYC).", "r²SCAN+rVV10 single point, 4 runs (2 atoms): from 5 s (5×5×5 k-mesh, spin-polarised) to 41 s (1,800 k-points) on 4 vCPUs (Intel Xeon), summing to 57 s.", "r²SCAN+rVV10 single point (60 atoms, 60 k-points): 6.3 min on 16 vCPUs (Intel Xeon).", "r²SCAN+rVV10 relaxation, 3 runs (2 atoms): from 13 s to 14 s (both of those: 12×12×12 k-mesh, spin-polarised, 5 steps) on 4 vCPUs (Intel Xeon), summing to 40 s.", "r²SCAN+rVV10 relaxation (60 atoms, 3×3×3 k-mesh, 5 steps): 6.6 min on 16 vCPUs (Intel Xeon).", "r²SCAN+rVV10 single point with band energies (2 atoms, 9×9×9 k-mesh, bands at 132 k-points): 7 s on 4 vCPUs (Intel Xeon).", "The learned potential PET-MAD, relaxations of the shaken end members, with the choice of their supercell (60 atoms): 27 s on 4 vCPUs (Intel Xeon).", "icet and the learned potential PET-MAD, search for a special quasirandom structure, and its relaxation to start DFT from (60 atoms): 27 s on 4 vCPUs (Intel Xeon).", "Together these used 3.8 vCPU-hours.", "Of these, the runs added for a random alloy's supercell (methods run: r²SCAN+rVV10, a learned potential) used 3.7 vCPU-hours.", "A calculation may also rest on runs that weren't added for it.", "Its runs, timed or not, include those on its pure end members."]}}